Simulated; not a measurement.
{"formula": "Ge7Si25", "space_group": "P1", "property": "Bader charges", "method": {"name": "r²SCAN, with Bader's analysis of the density", "program": "our DFT code", "known_error": "In our tests on over 100 crystals, our DFT code's and VASP's mean charges of an element differed by 0.01 e in the median, and by about 0.3 e at most, in perchlorates, where our DFT code's match a calculation with all the electrons."}, "notes": ["Sites are numbered by element in the order of the structure's list, and are given only where an element's atoms differ by 0.05 e or more.", "A Bader charge is not an oxidation state: in a salt it's usually smaller, and in an alloy it also counts how the atoms share the space.", "Our own script averages the atoms' charges, and gives any maximum of the density on a bond between two like atoms of a non-metal or metalloid to those atoms."], "values": {"mean_charges_e": {"Ge": -0.3, "Si": 0.08}, "charges_of_unlike_sites_e": {"Ge1": -0.38, "Ge2": -0.29, "Ge3": -0.37, "Ge4": -0.29, "Ge5": -0.2, "Ge6": -0.38, "Ge7": -0.2, "Si1": 0.09, "Si2": 0.08, "Si3": 0.1, "Si4": 0.02, "Si5": 0.02, "Si6": 0.02, "Si7": 0.01, "Si8": 0.09, "Si9": 0.09, "Si10": 0.19, "Si11": 0.17, "Si12": 0.11, "Si13": 0.09, "Si14": 0.08, "Si15": 0.09, "Si16": 0.02, "Si17": 0.0, "Si18": 0.28, "Si19": 0.18, "Si20": 0.1, "Si21": 0.1, "Si22": 0.01, "Si23": 0.02, "Si24": 0.18, "Si25": 0.0}, "mean_basin_volumes_Å3": {"Ge": 22.9, "Si": 20.0}}, "structure": {"cell": {"a": 6.721, "b": 6.721, "c": 15.522, "alpha": 89.99, "beta": 90.01, "gamma": 70.53}, "sites": [["Ge", "1a", 0, 0, 0], ["Ge", "1a", 0.0003, 0.5004, 0.1248], ["Ge", "1a", 0.3724, 0.8729, 0.7514], ["Ge", "1a", 0.3788, 0.8723, 0.2521], ["Ge", "1a", 0.8711, 0.3775, 0.2544], ["Ge", "1a", 0.8728, 0.3721, 0.751], ["Ge", "1a", 0.995, 0.9949, 0.2534], ["Si", "1a", -0.0002, 0.4998, 0.3804], ["Si", "1a", -0.0005, 0.4993, 0.625], ["Si", "1a", -0.0003, 0.4998, 0.8767], ["Si", "1a", 0.3732, 0.3736, 0.3782], ["Si", "1a", 0.373, 0.3731, 0.6259], ["Si", "1a", 0.3731, 0.3735, 0.8771], ["Si", "1a", 0.3728, 0.8734, 0.5022], ["Si", "1a", 0.3786, 0.8727, 0.0013], ["Si", "1a", 0.3792, 0.3729, 0.1258], ["Si", "1a", 0.4952, 0.4952, 0.2525], ["Si", "1a", 0.4948, 0.4947, 0.7514], ["Si", "1a", 0.5003, 0.0002, 0.1249], ["Si", "1a", 0.4997, -0.0002, 0.3795], ["Si", "1a", 0.4994, -0.0005, 0.625], ["Si", "1a", 0.4999, -0.0003, 0.8775], ["Si", "1a", 0.5001, 0.4999, 0.0009], ["Si", "1a", 0.4995, 0.4994, 0.5021], ["Si", "1a", 0.8706, 0.8769, 0.1257], ["Si", "1a", 0.8716, 0.3773, 0.9991], ["Si", "1a", 0.8721, 0.8718, 0.3808], ["Si", "1a", 0.8722, 0.8717, 0.8747], ["Si", "1a", 0.8732, 0.3726, 0.5026], ["Si", "1a", 0.8727, 0.8725, 0.6259], ["Si", "1a", 0.9947, 0.9946, 0.7506], ["Si", "1a", 0.9994, 0.9993, 0.503]], "relaxed_in": "r²SCAN", "starting_structure": "a calculated one from the Open Quantum Materials Database"}, "ground_state": {"method": "r²SCAN", "program": "our DFT code", "energy_above_hull_meV_per_atom": 6, "magnetic_order": "none"}, "notes_on_the_results": {"notes": ["The remaining notes are on the crystal's structure and ground state.", "At its size, the gap in r²SCAN is typically 20 to 40% too narrow, by our tests, and can be under half the real one."]}, "run_times": {"this_property": ["Our DFT code, r²SCAN single point with Bader charges (32 atoms, 60 k-points): 50 s on 16 vCPUs (AMD EPYC)."]}}